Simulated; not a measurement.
{"material": "monolayer SnSe on TaSe₂", "family": "contacts to monolayer semiconductors", "design": {"channel": "SnSe", "contact": "TaSe2", "face": null}, "system": "monolayer SnSe on TaSe₂", "channel": "SnSe", "contact": "TaSe₂", "contact_structure": "2H", "contact_face": "(0001)", "method": "One unstrained sheet on a slab of the contact, relaxed in r²SCAN+rVV10 by our DFT code, with 0.1 eV of Gaussian smearing, from a structure that the learned potential PET-MAD had chosen and relaxed. The free sheet's HSE06 band edges, with spin–orbit shifts from r²SCAN in VASP, are placed by the electrostatic potential at the sheet's innermost atoms. The values are the cells' weighted mean.", "check_against_measurements": {"summary": "Against published spectra of 18 monolayers on clean conductors (such as those of Bruix et al.), hole barriers were 0.20 eV off (root mean square, and 0.64 at worst), and the change from one channel to another 0.13 eV off, while three monolayer transistors' electron barriers (Xing et al. and Liu et al.) were 0.16 to 0.63 eV under the calculated ones. The change from one contact to another is much less sure: in those spectra it was 0.23 eV off, no better than predicting no change (0.20), and in devices, mostly of thicker flakes that were calculated as one sheet, it was 0.34 eV off against 0.42, a gain that rests on one laboratory's series, with only 5 of 14 large calculated changes measured at half their size or more. One more measured contact gave no result, as its relaxation didn't settle. A later comparison, with one spectrum each of MoSSe, WSSe, PtTe₂, phosphorene, arsenene and PbI₂ (such as that of Sakano et al.), was worse: their hole barriers were 0.38 eV off (0.73 for phosphorene), and a change of channel 0.41 eV, against 0.73 for predicting none. Beyond those, only the dichalcogenides of Mo and W, PtSe₂, InSe and GaSe were compared. The other properties, the metallic compounds and most of the other contacts weren't.", "properties": {"electron barrier": {"bar": "missed, with an error of 0.23 eV in a change of contact in spectra, against 0.20 for predicting no change, though it met the bar in devices and, over all the spectra, for a change of channel", "least_change_taken_as_resolved": "0.45 eV"}, "hole barrier": {"bar": "missed, with an error of 0.23 eV in a change of contact in spectra, against 0.20 for predicting no change, though it met the bar in devices and, over all the spectra, for a change of channel", "least_change_taken_as_resolved": "0.45 eV"}}, "failed": {"a barrier's change between two contacts, against spectra": "an error in a change of 0.23 eV, against a bar of 0.40 and 0.20 for predicting no change, though it beat that against devices"}}, "limits": "This is an ideal, clean and static contact to an undoped sheet, unlike a metal that is evaporated straight onto one. The free sheet's edges are moved rigidly, which leaves out the contact's screening of the gap and the mixing of their states. Barriers read from transistors can be far lower. Only pure Fe, Co and Ni have spin, and no charge density wave is looked for, though a contact's free top layer can relax into one. The sheet can shift one thin slab's work function by up to about 0.3 eV.", "definitions": "The electron barrier is the sheet's conduction edge less the Fermi level, and the hole barrier the Fermi level less its valence edge. The spacing is between the two facing planes of atoms. The work of separation parts the two without letting either relax.", "free_sheet": {"structure": "puckered", "lattice_A": [4.163, 4.5], "ionisation_energy_eV": 4.752, "electron_affinity_eV": 3.206}, "values": {"electron_barrier_eV": 1.555, "hole_barrier_eV": -0.009, "work_function_of_slab_underside_eV": 5.591, "vacuum_level_change_on_adding_sheet_eV": -0.71, "rigid_work_of_separation_J_per_m2": 0.417, "spacing_between_outer_planes_A": 3.102}, "cells": [{"contact_thickness": "2 layers", "contact_strains": [0.0232, -0.032], "area_A2": 112.41, "weight": 0.711, "values": {"electron_barrier_eV": 1.557, "hole_barrier_eV": -0.012, "work_function_of_slab_underside_eV": 5.575, "vacuum_level_change_on_adding_sheet_eV": -0.693, "rigid_work_of_separation_J_per_m2": 0.416, "spacing_between_outer_planes_A": 3.101}, "largest_force_eV_per_A": 0.027, "structure_from_learned_potential": {"cell_A": [[0.0, 9.0, 0.0], [-12.489, 0.0, 0.0], [0.0, 0.0, 29.905]], "symbols": ["Sn", "Sn", "Se", "Se", "Sn", "Sn", "Se", "Se", "Sn", "Sn", "Se", "Se", "Sn", "Sn", "Se", "Se", "Sn", "Sn", "Se", "Se", "Sn", "Sn", "Se", "Se", "Se", "Se", "Se", "Se", "Se", "Se", "Se", "Se", "Se", "Se", "Se", "Ta", "Ta", "Ta", "Ta", "Ta", "Ta", "Ta", "Ta", "Ta", "Ta", "Ta", "Se", "Se", "Se", "Se", "Se", "Se", "Se", "Se", "Se", "Se", "Se", "Se", "Se", "Se", "Se", "Se", "Se", "Se", "Se", "Se", "Se", "Se", "Ta", "Ta", "Ta", "Ta", "Ta", "Ta", "Ta", "Ta", "Ta", "Ta", "Ta", "Se", "Se", "Se", "Se", "Se", "Se", "Se", "Se", "Se", "Se", "Se"], "positions_A": [[-13.285, 5.758, 19.927], [-11.228, 8.052, 22.905], [-13.302, 6.179, 22.636], [-11.228, 8.398, 20.226], [-13.294, 10.277, 19.94], [-11.218, 12.536, 22.894], [-13.303, 10.678, 22.66], [-11.216, 12.899, 20.215], [-9.14, 5.786, 19.961], [-7.052, 8.043, 22.898], [-9.139, 6.181, 22.676], [-7.047, 8.384, 20.216], [-9.116, 10.235, 19.908], [-7.065, 12.544, 22.899], [-9.137, 10.672, 22.623], [-7.069, 12.911, 20.223], [-4.968, 5.747, 19.915], [-2.898, 8.044, 22.882], [-4.974, 6.174, 22.635], [-2.894, 8.414, 20.205], [-4.968, 10.28, 19.942], [-2.897, 12.554, 22.896], [-4.976, 10.682, 22.655], [-2.895, 12.886, 20.214], [-2.402, 6.621, 16.874], [-1.255, 3.36, 16.883], [-0.135, 0.083, 16.87], [-5.798, 7.447, 16.871], [-4.675, 4.177, 16.879], [-3.532, 0.909, 16.874], [-9.208, 8.272, 16.888], [-8.077, 4.996, 16.869], [-6.941, 1.719, 16.883], [-11.479, 5.817, 16.883], [-10.347, 2.531, 16.868], [-4.304, 6.102, 15.206], [-3.161, 2.837, 15.215], [-2.039, 8.552, 15.212], [-7.71, 6.931, 15.212], [-6.575, 3.642, 15.214], [-5.442, 0.375, 15.211], [-11.108, 7.737, 15.216], [-9.987, 4.466, 15.213], [-8.842, 1.189, 15.207], [-0.896, 5.28, 15.21], [-12.256, 2.017, 15.209], [-2.396, 6.629, 13.547], [-1.262, 3.361, 13.545], [-0.126, 0.083, 13.557], [-5.804, 7.452, 13.546], [-4.668, 4.175, 13.552], [-3.532, 0.908, 13.555], [-9.21, 8.268, 13.548], [-8.074, 4.997, 13.557], [-6.937, 1.722, 13.547], [-11.479, 5.816, 13.552], [-10.346, 2.54, 13.548], [-2.649, 4.637, 10.332], [-1.514, 1.364, 10.332], [-0.378, 7.091, 10.332], [-6.056, 5.455, 10.332], [-4.92, 2.182, 10.332], [-3.785, 7.91, 10.332], [-9.462, 6.273, 10.332], [-8.326, 3.0, 10.332], [-7.191, 8.728, 10.332], [-11.732, 3.818, 10.332], [-10.597, 0.546, 10.332], [-4.163, 6.0, 8.672], [-3.028, 2.727, 8.672], [-1.892, 8.455, 8.672], [-7.569, 6.819, 8.672], [-6.434, 3.546, 8.672], [-5.298, 0.273, 8.672], [-10.976, 7.637, 8.672], [-9.84, 4.364, 8.672], [-8.705, 1.091, 8.672], [-0.757, 5.182, 8.672], [-12.111, 1.909, 8.672], [-2.649, 4.637, 7.0], [-1.514, 1.364, 7.0], [-0.378, 7.091, 7.0], [-6.056, 5.455, 7.0], [-4.92, 2.182, 7.0], [-3.785, 7.91, 7.0], [-9.462, 6.273, 7.0], [-8.326, 3.0, 7.0], [-7.191, 8.728, 7.0], [-11.732, 3.818, 7.0], [-10.597, 0.546, 7.0]]}, "structure_after_dft": {"cell_A": [[0.0, 9.0, 0.0], [-12.489, 0.0, 0.0], [0.0, 0.0, 29.905]], "symbols": ["Sn", "Sn", "Se", "Se", "Sn", "Sn", "Se", "Se", "Sn", "Sn", "Se", "Se", "Sn", "Sn", "Se", "Se", "Sn", "Sn", "Se", "Se", "Sn", "Sn", "Se", "Se", "Se", "Se", "Se", "Se", "Se", "Se", "Se", "Se", "Se", "Se", "Se", "Ta", "Ta", "Ta", "Ta", "Ta", "Ta", "Ta", "Ta", "Ta", "Ta", "Ta", "Se", "Se", "Se", "Se", "Se", "Se", "Se", "Se", "Se", "Se", "Se", "Se", "Se", "Se", "Se", "Se", "Se", "Se", "Se", "Se", "Se", "Se", "Ta", "Ta", "Ta", "Ta", "Ta", "Ta", "Ta", "Ta", "Ta", "Ta", "Ta", "Se", "Se", "Se", "Se", "Se", "Se", "Se", "Se", "Se", "Se", "Se"], "positions_A": [[-13.237, 5.718, 19.946], [-11.166, 7.986, 22.848], [-13.252, 6.102, 22.644], [-11.174, 8.333, 20.174], [-13.245, 10.233, 19.934], [-11.156, 12.477, 22.83], [-13.242, 10.6, 22.646], [-11.163, 12.833, 20.151], [-9.081, 5.744, 19.949], [-6.994, 7.986, 22.824], [-9.083, 6.104, 22.653], [-6.999, 8.32, 20.144], [-9.075, 10.211, 19.918], [-7.003, 12.481, 22.845], [-9.082, 10.6, 22.625], [-7.007, 12.85, 20.172], [-4.911, 5.714, 19.942], [-2.837, 7.99, 22.832], [-4.916, 6.107, 22.644], [-2.842, 8.353, 20.153], [-4.91, 10.246, 19.926], [-2.837, 12.471, 22.855], [-4.926, 10.596, 22.637], [-2.841, 12.816, 20.181], [-2.32, 6.605, 16.892], [-1.161, 3.364, 16.838], [-0.034, 0.103, 16.795], [-5.703, 7.424, 16.839], [-4.584, 4.182, 16.871], [-3.43, 0.913, 16.78], [-9.144, 8.255, 16.866], [-7.985, 5.0, 16.809], [-6.849, 1.738, 16.831], [-11.418, 5.803, 16.881], [-10.218, 2.538, 16.787], [-4.184, 6.095, 15.161], [-3.071, 2.911, 15.171], [-1.94, 8.424, 15.168], [-7.646, 6.983, 15.168], [-6.424, 3.679, 15.167], [-5.395, 0.322, 15.168], [-11.051, 7.663, 15.169], [-9.911, 4.542, 15.16], [-8.703, 1.104, 15.154], [-0.81, 5.337, 15.166], [-12.158, 2.056, 15.153], [-2.313, 6.61, 13.45], [-1.175, 3.364, 13.504], [-0.031, 0.098, 13.538], [-5.707, 7.424, 13.499], [-4.577, 4.182, 13.475], [-3.434, 0.91, 13.572], [-9.147, 8.248, 13.479], [-7.978, 4.999, 13.524], [-6.837, 1.742, 13.513], [-11.422, 5.801, 13.464], [-10.216, 2.543, 13.531], [-2.649, 4.637, 10.398], [-1.514, 1.364, 10.398], [-0.378, 7.091, 10.398], [-6.056, 5.455, 10.398], [-4.92, 2.182, 10.398], [-3.785, 7.91, 10.398], [-9.462, 6.273, 10.398], [-8.326, 3.0, 10.398], [-7.191, 8.728, 10.398], [-11.732, 3.818, 10.398], [-10.597, 0.546, 10.398], [-4.163, 6.0, 8.737], [-3.028, 2.727, 8.737], [-1.892, 8.455, 8.737], [-7.569, 6.819, 8.737], [-6.434, 3.546, 8.737], [-5.298, 0.273, 8.737], [-10.976, 7.637, 8.737], [-9.84, 4.364, 8.737], [-8.705, 1.091, 8.737], [-0.757, 5.182, 8.737], [-12.111, 1.909, 8.737], [-2.649, 4.637, 7.066], [-1.514, 1.364, 7.066], [-0.378, 7.091, 7.066], [-6.056, 5.455, 7.066], [-4.92, 2.182, 7.066], [-3.785, 7.91, 7.066], [-9.462, 6.273, 7.066], [-8.326, 3.0, 7.066], [-7.191, 8.728, 7.066], [-11.732, 3.818, 7.066], [-10.597, 0.546, 7.066]]}}, {"contact_thickness": "2 layers", "contact_strains": [0.0248, -0.0032], "area_A2": 168.62, "weight": 0.289, "values": {"electron_barrier_eV": 1.548, "hole_barrier_eV": -0.003, "work_function_of_slab_underside_eV": 5.632, "vacuum_level_change_on_adding_sheet_eV": -0.753, "rigid_work_of_separation_J_per_m2": 0.419, "spacing_between_outer_planes_A": 3.104}, "largest_force_eV_per_A": 0.037, "structure_from_learned_potential": {"cell_A": [[-12.489, 0.0, 0.0], [-4.163, -13.501, 0.0], [0.0, 0.0, 29.812]], "symbols": ["Sn", "Sn", "Se", "Se", "Sn", "Sn", "Se", "Se", "Sn", "Sn", "Se", "Se", "Sn", "Sn", "Se", "Se", "Sn", "Sn", "Se", "Se", "Sn", "Sn", "Se", "Se", "Sn", "Sn", "Se", "Se", "Sn", "Sn", "Se", "Se", "Sn", "Sn", "Se", "Se", "Se", "Se", "Se", "Se", "Se", "Se", "Se", "Se", "Se", "Se", "Se", "Se", "Se", "Se", "Se", "Se", "Ta", "Ta", "Ta", "Ta", "Ta", "Ta", "Ta", "Ta", "Ta", "Ta", "Ta", "Ta", "Ta", "Ta", "Ta", "Ta", "Se", "Se", "Se", "Se", "Se", "Se", "Se", "Se", "Se", "Se", "Se", "Se", "Se", "Se", "Se", "Se", "Se", "Se", "Se", "Se", "Se", "Se", "Se", "Se", "Se", "Se", "Se", "Se", "Se", "Se", "Se", "Se", "Ta", "Ta", "Ta", "Ta", "Ta", "Ta", "Ta", "Ta", "Ta", "Ta", "Ta", "Ta", "Ta", "Ta", "Ta", "Ta", "Se", "Se", "Se", "Se", "Se", "Se", "Se", "Se", "Se", "Se", "Se", "Se", "Se", "Se", "Se", "Se"], "positions_A": [[-20.75, -11.895, 19.83], [-18.665, -9.599, 22.784], [-20.745, -11.467, 22.541], [-18.661, -9.237, 20.107], [-20.743, -7.368, 19.849], [-18.667, -5.096, 22.799], [-20.743, -6.971, 22.573], [-18.654, -4.76, 20.118], [-16.586, -11.906, 19.81], [-14.508, -9.602, 22.801], [-16.583, -11.471, 22.531], [-14.501, -9.271, 20.119], [-16.58, -7.377, 19.838], [-14.504, -5.1, 22.794], [-16.582, -6.968, 22.554], [-14.495, -4.731, 20.117], [-16.583, -2.881, 19.825], [-14.505, -0.601, 22.805], [-16.582, -2.471, 22.551], [-14.495, -0.267, 20.124], [-12.413, -11.861, 19.865], [-10.341, -9.599, 22.812], [-12.418, -11.471, 22.587], [-10.326, -9.251, 20.133], [-12.427, -7.42, 19.807], [-10.344, -5.104, 22.795], [-12.421, -6.97, 22.522], [-10.341, -4.761, 20.116], [-12.414, -2.866, 19.856], [-10.341, -0.6, 22.802], [-12.418, -2.471, 22.577], [-10.327, -0.238, 20.125], [-8.267, -2.913, 19.81], [-6.178, -0.603, 22.791], [-8.257, -2.469, 22.522], [-6.175, -0.247, 20.114], [-10.271, -2.521, 16.802], [-6.884, -1.682, 16.79], [-3.513, -0.827, 16.794], [-0.119, 0.018, 16.792], [-11.314, -5.896, 16.787], [-7.936, -5.044, 16.801], [-4.536, -4.203, 16.784], [-1.162, -3.355, 16.778], [-12.354, -9.261, 16.799], [-8.961, -8.422, 16.779], [-5.587, -7.575, 16.786], [-2.201, -6.744, 16.799], [-13.388, -12.638, 16.779], [-10.011, -11.798, 16.795], [-6.623, -10.966, 16.794], [-3.252, -10.112, 16.79], [-9.849, -4.49, 15.148], [-6.473, -3.647, 15.147], [-3.087, -2.788, 15.14], [-12.181, -1.955, 15.145], [-10.897, -7.861, 15.143], [-7.507, -7.006, 15.143], [-4.114, -6.184, 15.145], [-13.228, -5.345, 15.146], [-11.925, -11.229, 15.146], [-8.539, -10.41, 15.148], [-5.163, -9.559, 15.147], [-14.275, -8.709, 15.147], [-8.803, -1.13, 15.15], [-5.424, -0.272, 15.147], [-6.211, -12.93, 15.145], [-15.319, -12.075, 15.141], [-10.269, -2.522, 13.503], [-6.889, -1.678, 13.502], [-3.511, -0.828, 13.496], [-0.124, 0.013, 13.504], [-11.312, -5.894, 13.499], [-7.934, -5.047, 13.5], [-4.547, -4.208, 13.507], [-1.162, -3.363, 13.507], [-12.356, -9.267, 13.503], [-8.968, -8.428, 13.511], [-5.588, -7.583, 13.506], [-2.203, -6.742, 13.5], [-13.39, -12.647, 13.511], [-10.011, -11.802, 13.504], [-6.627, -10.961, 13.5], [-3.249, -10.111, 13.498], [-8.24, -3.094, 10.292], [-4.857, -2.25, 10.292], [-1.474, -1.406, 10.292], [-10.581, -0.562, 10.292], [-9.28, -6.469, 10.292], [-5.898, -5.625, 10.292], [-2.515, -4.782, 10.292], [-11.622, -3.938, 10.292], [-10.321, -9.844, 10.292], [-6.939, -9.0, 10.292], [-3.556, -8.157, 10.292], [-12.663, -7.313, 10.292], [-11.362, -13.22, 10.292], [-7.979, -12.376, 10.292], [-4.597, -11.532, 10.292], [-13.704, -10.688, 10.292], [-9.714, -4.5, 8.656], [-6.331, -3.656, 8.656], [-2.949, -2.813, 8.656], [-12.056, -1.969, 8.656], [-10.755, -7.875, 8.656], [-7.372, -7.032, 8.656], [-3.99, -6.188, 8.656], [-13.096, -5.344, 8.656], [-11.796, -11.251, 8.656], [-8.413, -10.407, 8.656], [-5.03, -9.563, 8.656], [-14.137, -8.719, 8.656], [-8.673, -1.125, 8.656], [-5.291, -0.281, 8.656], [-6.071, -12.938, 8.656], [-15.178, -12.094, 8.656], [-8.24, -3.094, 7.0], [-4.857, -2.25, 7.0], [-1.474, -1.406, 7.0], [-10.581, -0.562, 7.0], [-9.28, -6.469, 7.0], [-5.898, -5.625, 7.0], [-2.515, -4.782, 7.0], [-11.622, -3.938, 7.0], [-10.321, -9.844, 7.0], [-6.939, -9.0, 7.0], [-3.556, -8.157, 7.0], [-12.663, -7.313, 7.0], [-11.362, -13.22, 7.0], [-7.979, -12.376, 7.0], [-4.597, -11.532, 7.0], [-13.704, -10.688, 7.0]]}, "structure_after_dft": {"cell_A": [[-12.489, 0.0, 0.0], [-4.163, -13.501, 0.0], [0.0, 0.0, 29.812]], "symbols": ["Sn", "Sn", "Se", "Se", "Sn", "Sn", "Se", "Se", "Sn", "Sn", "Se", "Se", "Sn", "Sn", "Se", "Se", "Sn", "Sn", "Se", "Se", "Sn", "Sn", "Se", "Se", "Sn", "Sn", "Se", "Se", "Sn", "Sn", "Se", "Se", "Sn", "Sn", "Se", "Se", "Se", "Se", "Se", "Se", "Se", "Se", "Se", "Se", "Se", "Se", "Se", "Se", "Se", "Se", "Se", "Se", "Ta", "Ta", "Ta", "Ta", "Ta", "Ta", "Ta", "Ta", "Ta", "Ta", "Ta", "Ta", "Ta", "Ta", "Ta", "Ta", "Se", "Se", "Se", "Se", "Se", "Se", "Se", "Se", "Se", "Se", "Se", "Se", "Se", "Se", "Se", "Se", "Se", "Se", "Se", "Se", "Se", "Se", "Se", "Se", "Se", "Se", "Se", "Se", "Se", "Se", "Se", "Se", "Ta", "Ta", "Ta", "Ta", "Ta", "Ta", "Ta", "Ta", "Ta", "Ta", "Ta", "Ta", "Ta", "Ta", "Ta", "Ta", "Se", "Se", "Se", "Se", "Se", "Se", "Se", "Se", "Se", "Se", "Se", "Se", "Se", "Se", "Se", "Se"], "positions_A": [[-20.73, -11.847, 19.862], [-18.637, -9.578, 22.739], [-20.718, -11.455, 22.568], [-18.635, -9.23, 20.064], [-20.728, -7.344, 19.848], [-18.645, -5.092, 22.766], [-20.721, -6.988, 22.574], [-18.637, -4.753, 20.088], [-16.585, -11.872, 19.838], [-14.48, -9.603, 22.786], [-16.558, -11.474, 22.553], [-14.479, -9.246, 20.112], [-16.553, -7.327, 19.876], [-14.474, -5.074, 22.729], [-16.555, -6.964, 22.588], [-14.474, -4.732, 20.052], [-16.579, -2.861, 19.837], [-14.484, -0.602, 22.783], [-16.558, -2.485, 22.56], [-14.477, -0.253, 20.108], [-12.392, -11.824, 19.878], [-10.315, -9.577, 22.745], [-12.394, -11.48, 22.597], [-10.311, -9.249, 20.065], [-12.42, -7.372, 19.825], [-10.314, -5.103, 22.776], [-12.394, -6.966, 22.534], [-10.315, -4.734, 20.106], [-12.386, -2.817, 19.887], [-10.313, -0.573, 22.742], [-12.393, -2.473, 22.604], [-10.312, -0.239, 20.064], [-8.248, -2.858, 19.849], [-6.147, -0.592, 22.762], [-8.229, -2.458, 22.555], [-6.152, -0.229, 20.089], [-10.261, -2.547, 16.742], [-6.783, -1.693, 16.749], [-3.439, -0.834, 16.811], [-0.043, 0.028, 16.74], [-11.22, -5.887, 16.766], [-7.865, -5.055, 16.82], [-4.467, -4.218, 16.711], [-1.115, -3.419, 16.73], [-12.277, -9.258, 16.767], [-8.889, -8.476, 16.699], [-5.572, -7.622, 16.749], [-2.163, -6.773, 16.731], [-13.325, -12.724, 16.724], [-10.014, -11.822, 16.738], [-6.543, -10.983, 16.749], [-3.179, -10.114, 16.8], [-9.689, -4.51, 15.095], [-6.476, -3.695, 15.1], [-3.01, -2.722, 15.093], [-12.209, -1.944, 15.09], [-10.838, -7.826, 15.096], [-7.461, -6.944, 15.089], [-4.119, -6.226, 15.093], [-13.124, -5.419, 15.097], [-11.971, -11.211, 15.087], [-8.464, -10.52, 15.093], [-5.044, -9.573, 15.1], [-14.208, -8.8, 15.099], [-8.708, -1.259, 15.095], [-5.276, -0.273, 15.096], [-6.187, -12.992, 15.102], [-15.219, -12.0, 15.097], [-10.261, -2.544, 13.466], [-6.782, -1.687, 13.458], [-3.433, -0.834, 13.397], [-0.043, 0.035, 13.472], [-11.219, -5.882, 13.437], [-7.857, -5.052, 13.388], [-4.471, -4.216, 13.495], [-1.112, -3.423, 13.468], [-12.273, -9.252, 13.442], [-8.895, -8.474, 13.498], [-5.565, -7.628, 13.453], [-2.164, -6.769, 13.481], [-13.33, -12.726, 13.473], [-10.009, -11.824, 13.465], [-6.541, -10.977, 13.463], [-3.177, -10.114, 13.41], [-8.24, -3.094, 10.354], [-4.857, -2.25, 10.354], [-1.474, -1.406, 10.354], [-10.581, -0.562, 10.354], [-9.28, -6.469, 10.354], [-5.898, -5.625, 10.354], [-2.515, -4.782, 10.354], [-11.622, -3.938, 10.354], [-10.321, -9.844, 10.354], [-6.939, -9.0, 10.354], [-3.556, -8.157, 10.354], [-12.663, -7.313, 10.354], [-11.362, -13.22, 10.354], [-7.979, -12.376, 10.354], [-4.597, -11.532, 10.354], [-13.704, -10.688, 10.354], [-9.714, -4.5, 8.71], [-6.331, -3.656, 8.71], [-2.949, -2.813, 8.71], [-12.056, -1.969, 8.71], [-10.755, -7.875, 8.71], [-7.372, -7.032, 8.71], [-3.99, -6.188, 8.71], [-13.096, -5.344, 8.71], [-11.796, -11.251, 8.71], [-8.413, -10.407, 8.71], [-5.03, -9.563, 8.71], [-14.137, -8.719, 8.71], [-8.673, -1.125, 8.71], [-5.291, -0.281, 8.71], [-6.071, -12.938, 8.71], [-15.178, -12.094, 8.71], [-8.24, -3.094, 7.056], [-4.857, -2.25, 7.056], [-1.474, -1.406, 7.056], [-10.581, -0.562, 7.056], [-9.28, -6.469, 7.056], [-5.898, -5.625, 7.056], [-2.515, -4.782, 7.056], [-11.622, -3.938, 7.056], [-10.321, -9.844, 7.056], [-6.939, -9.0, 7.056], [-3.556, -8.157, 7.056], [-12.663, -7.313, 7.056], [-11.362, -13.22, 7.056], [-7.979, -12.376, 7.056], [-4.597, -11.532, 7.056], [-13.704, -10.688, 7.056]]}}], "notes_on_the_results": {"notes": ["in the first cell, the contact's top layer has distorted, by up to 0.13 Å, as in a charge density wave that fits this cell or by the sheet's pull, while the slab's bottom was held flat, so the barriers and the step in the vacuum level include any change that this makes in the contact", "in the second cell, the contact's top layer has distorted, by up to 0.13 Å, as in a charge density wave that fits this cell or by the sheet's pull, while the slab's bottom was held flat, so the barriers and the step in the vacuum level include any change that this makes in the contact", "in the slab's own method the sheet's valence edge lies at +0.10 eV from the Fermi level, so with 0.1 eV of smearing holes enter that band and hold the Fermi level there; the hole barrier uses HSE06's edge with its spin–orbit shift, which lies at −0.10 eV from that one"]}, "run_times": ["starting structure from the learned potential PET-MAD, 2 runs (90 to 132 atoms): 82 to 87 s each on 16 vCPUs (AMD EPYC).", "r²SCAN+rVV10 relaxation in our DFT code (90 atoms): 3,810 s on 16 vCPUs (AMD EPYC).", "r²SCAN+rVV10 single point in our DFT code, 2 runs (90 to 132 atoms): 102 to 213 s each on 60 vCPUs (AMD EPYC, Intel Xeon).", "r²SCAN+rVV10 single points on the whole and its two parts in our DFT code (90 atoms): 220 s on 16 vCPUs (AMD EPYC).", "r²SCAN+rVV10 relaxation in our DFT code (132 atoms): 2,236 s on 60 vCPUs (AMD EPYC).", "r²SCAN+rVV10 single points on the whole and its two parts in our DFT code (132 atoms): 299 s on 60 vCPUs (AMD EPYC)."]}